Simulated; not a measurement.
{"material": "amorphous SiO₂/largely crystalline HfO₂ with an oxide layer of 75% Ba and 25% Pb", "family": "dipole layers between amorphous silica and largely crystalline hafnia", "design": {"dopant": "Pb", "codopant": "Ba", "share": 75}, "added_cations_1e14_per_cm2": {"Ba": 5.44, "Pb": 1.81}, "method": "Learned potentials made this structure. NEP89 quenched the two films, and PET-MAD relaxed them, and then, with every mass set to 25 u, melted the middle of the stack at 5000 K, held it at 3200 K for 4.5 ps, cooled it to 1400 K in 9 ps and then to 100 K, and relaxed it. r²SCAN at 500 eV (PAW, Γ point, dipole correction) then relaxed it for up to 12 steps, towards 0.12 eV/Å. Atoms tagged 0 stayed where the potentials put them, and those tagged 2 moved as one body. The undoped stacks' and crystalline oxides' values were calculated beforehand in the DFT code, with the same PAW files. A threshold shift is the vacuum step of a blank, which is the same stack with a layer of HfO₂, less this stack's.", "check_against_measurements": "This method missed its check: for six elements, differences between mean shifts were 0.32 V off, where 0.25 was allowed and predicting no change gives 0.44. That supports a large change's direction, and not its size. The other quantities are unchecked. No measured shift was compared for Ba. No measured shift was compared for Pb.", "limits": "There is no silicon channel, gate metal or fixed charge, and the layer was put at the interface by hand. The potentials have no explicit long-range electrostatics. PET-MAD's energies favour large dipoles more than r²SCAN's do, so it probably exaggerates differences between layers. The slab's free faces can set its gap. The melt's height is fixed by an assumed volume for each oxide, which the added thickness mostly repeats.", "note": "This is one small glass. Its step scatters from glass to glass by 0.6 to 1.2 V, depending on the layer, so only the mean of many is a prediction. A state's shares are as the DFT code divides it among the atoms, and another division would give other shares.", "zero_of_the_shifts": "The blank only adds HfO₂ to HfO₂, which should shift nothing, yet its vacuum step lies 0.26 ± 0.05 V from that of the stack with no layer, for an unknown cause. So the zero of these shifts is unsure by about that much, and those from the blank were mostly more negative than the measured ones.", "threshold_shift_of_all_cells_V": {"mean": -1.368, "standard_error": 0.085, "cells": 128, "mean_from_the_stack_with_no_layer": -1.103}, "r2SCAN": {"vacuum_step_hafnia_less_silica_eV": -0.172, "slab_gap_eV": 4.054, "highest_filled_state_shares": {"O": 0.96, "Si": 0.0, "Hf": 0.04, "Pb": 0.0, "Ba": 0.0}, "lowest_empty_state_shares": {"O": 0.55, "Si": 0.07, "Hf": 0.05, "Pb": 0.01, "Ba": 0.32}, "threshold_shift_V": -1.179, "largest_force_left_eV_per_angstrom": 0.072, "dopants": {"Ba": {"effective_coordination_number": 5.8, "oxygen_bond_angstrom": 2.724, "share_of_its_oxygens_on_Si": 0.6, "share_of_its_oxygens_on_Hf": 0.47}, "Pb": {"effective_coordination_number": 3.57, "oxygen_bond_angstrom": 2.366, "share_of_its_oxygens_on_Si": 0.38, "share_of_its_oxygens_on_Hf": 0.62}}, "Si_O_Si_bridges": 42, "oxygens_on_one_Si": 12, "O_O_bonds": 0}, "structure_from_the_learned_potentials": {"cell_angstrom": [10.5, 10.5, 30.0], "elements": "O O O O Si O O Si O Si O Si O O O O O Si Si O O Si Si Si O Si O O O Si O O O Si Si O O O Si O Si O O Si O Si O O Si O O O O O Si O O O O O O Si O Si Si O O O Si O O Si O O Hf O O O O O Hf O Hf Hf O O O Hf Hf O Hf Hf O O Hf Hf O O O O O O O O O Hf O O Hf Hf O O O O O O O Hf O O O Hf Hf Hf O Hf Hf O O O Hf O O O Hf O O O Hf O Hf O Hf O Pb Ba Pb O Ba O O Ba O O Ba Ba O O Ba O", "tags": "1110101011001110101010100111111101010000011100000000000110011100111100011122121222121121222221111111221212212122121121211121112222122112211121221111111111111111", "positions_angstrom": [[5.22, 7.538, 15.834], [7.994, 8.386, 9.953], [1.109, 2.052, 12.664], [5.884, 2.443, 5.737], [0.603, 2.895, 11.334], [0.564, 1.267, 5.652], [7.369, 2.509, 12.583], [8.22, 1.629, 8.537], [9.017, 6.291, 9.781], [2.511, 5.333, 10.584], [4.979, 0.571, 7.502], [3.121, 4.092, 7.919], [6.86, 0.473, 14.066], [3.923, 0.153, 12.163], [5.602, 6.773, 13.421], [8.508, 2.124, 5.497], [1.444, 9.976, 12.9], [9.2, 8.319, 6.114], [1.53, 7.96, 9.258], [8.0, 7.351, 5.508], [5.53, 0.69, 10.213], [5.835, 0.018, 8.755], [0.313, 0.643, 13.099], [1.862, 1.843, 9.014], [3.276, 1.653, 5.868], [4.415, 7.898, 9.257], [8.178, 1.94, 10.11], [3.461, 4.735, 9.376], [3.345, 5.597, 11.886], [4.416, 7.245, 14.428], [0.221, 8.426, 10.141], [1.63, 6.403, 9.734], [7.012, 6.582, 7.785], [9.358, 7.682, 10.74], [3.934, 6.487, 6.406], [2.98, 8.601, 9.695], [9.583, 1.3, 7.734], [5.411, 6.386, 5.712], [4.66, 1.943, 6.686], [0.157, 7.94, 5.465], [6.974, 6.236, 6.184], [2.951, 0.746, 14.659], [3.106, 1.594, 9.981], [8.602, 2.06, 11.654], [1.915, 0.639, 7.922], [9.534, 1.0, 6.13], [1.792, 3.168, 8.051], [2.84, 7.321, 5.547], [8.152, 7.243, 8.745], [7.395, 0.229, 8.349], [2.162, 9.77, 5.661], [4.149, 7.168, 7.848], [7.429, 4.682, 5.865], [3.195, 5.057, 6.632], [1.643, 8.293, 6.044], [3.226, 6.186, 14.796], [5.139, 7.115, 10.414], [9.048, 9.944, 5.863], [7.467, 2.858, 7.779], [10.2, 0.562, 14.584], [4.604, 2.708, 11.765], [6.81, 2.133, 14.109], [4.41, 3.12, 7.776], [1.981, 0.748, 6.277], [4.272, 1.339, 11.07], [0.596, 1.926, 10.03], [5.541, 8.986, 8.852], [1.467, 4.175, 11.079], [7.337, 3.072, 6.171], [9.196, 7.953, 7.717], [1.437, 8.235, 7.641], [3.03, 10.183, 13.484], [7.263, 4.49, 17.301], [4.145, 3.117, 20.911], [2.252, 0.567, 24.107], [0.5, 6.965, 24.532], [7.567, 0.674, 19.939], [2.256, 9.813, 22.523], [8.49, 8.74, 16.017], [5.753, 9.821, 22.52], [9.252, 0.568, 24.105], [5.753, 7.294, 22.72], [8.376, 0.11, 15.431], [5.752, 0.57, 24.104], [8.948, 5.686, 19.747], [8.883, 2.912, 18.739], [5.752, 2.044, 22.714], [9.343, 1.876, 20.438], [7.504, 8.407, 23.003], [7.503, 4.525, 24.477], [5.752, 5.82, 24.108], [0.504, 3.153, 23.005], [4.004, 4.524, 24.48], [0.374, 3.195, 20.914], [7.738, 9.966, 18.393], [9.402, 7.484, 20.24], [4.293, 0.428, 20.263], [5.946, 5.771, 19.576], [0.617, 6.999, 18.51], [6.748, 0.512, 16.906], [0.503, 4.523, 24.477], [9.253, 7.289, 22.711], [7.462, 3.081, 20.917], [7.506, 6.967, 24.53], [9.151, 8.595, 18.594], [7.504, 3.157, 23.003], [2.253, 7.286, 22.717], [8.015, 2.372, 15.25], [4.002, 8.405, 23.007], [7.478, 4.502, 19.384], [7.503, 9.775, 24.478], [0.501, 9.772, 24.474], [2.563, 5.32, 19.433], [2.253, 2.036, 22.716], [2.246, 1.996, 19.263], [3.981, 7.411, 18.468], [4.001, 6.966, 24.535], [5.597, 7.638, 20.077], [9.254, 2.039, 22.716], [7.51, 8.101, 20.813], [3.852, 8.078, 20.923], [2.261, 7.412, 19.58], [4.002, 3.156, 23.005], [7.574, 2.435, 17.278], [6.023, 2.693, 18.665], [2.247, 0.235, 20.359], [2.252, 5.816, 24.109], [5.752, 4.572, 22.522], [4.002, 1.716, 24.531], [4.004, 9.774, 24.48], [2.274, 3.662, 20.369], [7.502, 1.718, 24.529], [9.25, 9.816, 22.52], [2.17, 9.437, 18.934], [5.666, 1.772, 20.42], [9.254, 4.566, 22.519], [0.503, 1.714, 24.535], [0.688, 8.04, 20.92], [10.247, 7.798, 16.906], [9.091, 7.626, 12.286], [9.252, 5.819, 24.103], [0.19, 0.516, 20.269], [0.504, 8.402, 23.002], [2.255, 4.565, 22.524], [4.399, 9.199, 17.121], [4.446, 5.194, 17.455], [1.15, 7.286, 14.086], [9.128, 0.751, 17.241], [7.594, 6.138, 15.142], [3.678, 8.687, 13.855], [10.091, 6.366, 15.6], [5.812, 4.889, 11.181], [9.445, 0.727, 12.135], [6.138, 8.822, 18.54], [6.345, 8.886, 12.041], [1.354, 0.697, 16.879], [5.623, 3.091, 14.534], [1.141, 8.733, 15.964], [3.27, 3.596, 13.717], [9.599, 3.337, 11.698]]}, "structure_after_r2SCAN": {"cell_angstrom": [10.5, 10.5, 30.0], "elements": "O O O O Si O O Si O Si O Si O O O O O Si Si O O Si Si Si O Si O O O Si O O O Si Si O O O Si O Si O O Si O Si O O Si O O O O O Si O O O O O O Si O Si Si O O O Si O O Si O O Hf O O O O O Hf O Hf Hf O O O Hf Hf O Hf Hf O O Hf Hf O O O O O O O O O Hf O O Hf Hf O O O O O O O Hf O O O Hf Hf Hf O Hf Hf O O O Hf O O O Hf O O O Hf O Hf O Hf O Pb Ba Pb O Ba O O Ba O O Ba Ba O O Ba O", "tags": "1110101011001110101010100111111101010000011100000000000110011100111100011122121222121121222221111111221212212122121121211121112222122112211121221111111111111111", "positions_angstrom": [[5.575, 7.717, 15.653], [7.997, 8.372, 9.958], [1.207, 2.075, 12.611], [5.884, 2.443, 5.737], [0.622, 2.909, 11.317], [0.564, 1.267, 5.652], [7.353, 2.377, 12.517], [8.22, 1.629, 8.537], [9.022, 6.282, 9.765], [2.512, 5.337, 10.575], [4.979, 0.571, 7.502], [3.121, 4.092, 7.919], [6.971, 0.422, 14.125], [4.02, 0.18, 12.087], [5.756, 6.806, 13.278], [8.508, 2.124, 5.497], [1.574, 9.992, 12.831], [9.2, 8.319, 6.114], [1.522, 7.97, 9.26], [8.0, 7.351, 5.508], [5.567, 0.783, 10.166], [5.835, 0.018, 8.755], [0.442, 0.655, 13.058], [1.862, 1.843, 9.014], [3.276, 1.653, 5.868], [4.384, 7.903, 9.262], [8.243, 1.924, 10.102], [3.464, 4.734, 9.374], [3.303, 5.589, 11.911], [4.661, 7.33, 14.358], [0.209, 8.412, 10.15], [1.654, 6.416, 9.709], [7.012, 6.582, 7.785], [9.354, 7.652, 10.744], [3.934, 6.487, 6.406], [2.962, 8.629, 9.687], [9.583, 1.3, 7.734], [5.411, 6.386, 5.712], [4.66, 1.943, 6.686], [0.157, 7.94, 5.465], [6.974, 6.236, 6.184], [3.1, 0.801, 14.56], [3.115, 1.613, 9.966], [8.65, 2.008, 11.652], [1.915, 0.639, 7.922], [9.534, 1.0, 6.13], [1.792, 3.168, 8.051], [2.84, 7.321, 5.547], [8.152, 7.243, 8.745], [7.395, 0.229, 8.349], [2.162, 9.77, 5.661], [4.149, 7.168, 7.848], [7.429, 4.682, 5.865], [3.195, 5.057, 6.632], [1.643, 8.293, 6.044], [3.513, 6.267, 14.81], [5.092, 7.104, 10.411], [9.048, 9.944, 5.863], [7.467, 2.858, 7.779], [10.389, 0.614, 14.553], [4.59, 2.774, 11.745], [6.899, 2.082, 14.095], [4.41, 3.12, 7.776], [1.981, 0.748, 6.277], [4.308, 1.407, 11.031], [0.595, 1.927, 10.02], [5.523, 8.998, 8.909], [1.414, 4.215, 11.0], [7.337, 3.072, 6.171], [9.196, 7.953, 7.717], [1.437, 8.235, 7.641], [3.149, 10.207, 13.416], [7.74, 4.713, 17.03], [4.691, 3.527, 20.71], [2.807, 1.064, 23.892], [1.055, 7.462, 24.317], [8.075, 1.066, 19.918], [2.81, 10.311, 22.308], [8.862, 8.77, 15.891], [6.308, 10.318, 22.305], [9.806, 1.065, 23.89], [6.308, 7.791, 22.506], [8.578, 0.146, 15.415], [6.307, 1.068, 23.889], [9.427, 6.104, 19.414], [9.396, 3.202, 18.505], [6.307, 2.541, 22.499], [9.888, 2.28, 20.252], [8.058, 8.905, 22.788], [8.058, 5.022, 24.262], [6.307, 6.317, 23.894], [1.059, 3.65, 22.79], [4.558, 5.022, 24.265], [0.91, 3.605, 20.7], [8.222, 10.226, 18.485], [9.973, 7.829, 20.074], [4.82, 0.822, 20.076], [6.469, 6.058, 19.377], [1.126, 7.303, 18.419], [7.123, 0.665, 16.935], [1.057, 5.02, 24.262], [9.808, 7.786, 22.496], [8.023, 3.541, 20.703], [8.06, 7.465, 24.316], [9.739, 8.96, 18.444], [8.058, 3.654, 22.788], [2.807, 7.783, 22.502], [8.197, 2.415, 15.082], [4.556, 8.903, 22.792], [8.018, 4.84, 19.091], [8.058, 10.272, 24.264], [1.056, 10.27, 24.259], [3.084, 5.665, 19.237], [2.807, 2.533, 22.501], [2.796, 2.352, 19.043], [4.51, 7.703, 18.319], [4.555, 7.463, 24.32], [6.127, 7.904, 19.924], [9.808, 2.536, 22.501], [8.072, 8.577, 20.557], [4.399, 8.482, 20.723], [2.811, 7.756, 19.417], [4.557, 3.654, 22.79], [8.0, 2.639, 17.133], [6.525, 3.01, 18.511], [2.794, 0.592, 20.138], [2.807, 6.314, 23.894], [6.307, 5.069, 22.307], [4.557, 2.213, 24.316], [4.559, 10.272, 24.266], [2.816, 4.002, 20.15], [8.056, 2.215, 24.314], [9.805, 10.314, 22.306], [2.75, 9.774, 18.723], [6.2, 2.146, 20.294], [9.808, 5.063, 22.304], [1.057, 2.212, 24.32], [1.241, 8.502, 20.718], [10.627, 7.865, 16.791], [9.074, 7.549, 12.288], [9.807, 6.316, 23.888], [0.724, 0.924, 19.952], [1.058, 8.9, 22.788], [2.81, 5.062, 22.309], [4.934, 9.516, 16.968], [4.932, 5.45, 17.293], [1.465, 7.242, 13.997], [9.452, 0.919, 17.14], [8.021, 6.4, 14.825], [3.872, 8.737, 13.751], [10.489, 6.36, 15.544], [5.834, 4.961, 11.29], [9.545, 0.701, 12.122], [6.651, 9.048, 18.378], [6.332, 8.99, 11.979], [1.595, 0.761, 16.812], [5.693, 3.004, 14.534], [1.461, 8.786, 15.786], [3.354, 3.565, 13.794], [9.616, 3.309, 11.746]]}, "run_times": ["melt and quench of 2 cells with the learned potential PET-MAD, 64 runs (160 atoms): 2,989 to 5,808 s each on 4 vCPUs (AMD EPYC, Intel Xeon).", "r²SCAN relaxation, 128 runs (160 atoms): 133 to 1,210 s each on 16 vCPUs (AMD EPYC, Intel Xeon).", "HSE06 single point, 4 runs (160 atoms): 426 to 1,100 s each on 16 vCPUs (AMD EPYC, Intel Xeon)."]}